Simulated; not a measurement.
{"formula": "La2Au3Sb", "space_group": "Fmmm", "property": "electric field gradients and quadrupole couplings", "method": {"name": "r²SCAN", "program": "dft", "known_error": "These runs use's own PAW data, which differ from the ground state's."}, "notes": ["The gradients are for atoms at rest. Vzz is the tensor's principal value of largest size. A coupling is the size of eQVzz/h, for the isotope's tabulated quadrupole moment Q (Stone, IAEA, INDC(NDS)-0833, 2021). A site's number counts its element's sites in the structure's order.", "Spin–orbit coupling is left out, which can move the gradients at and beside Au and Sb. In our tests it moved some heavy elements' by next to nothing, and Bi's in Bi₂Se₃ by over half."], "caution": "Some of these results are doubtful; see the notes after them.", "structure": {"cell": {"a": 7.707, "b": 9.605, "c": 16.47}, "sites": [["La", "8f", 0.25, 0.25, 0.25], ["La", "8g", 0.2345, 0, 0], ["Au", "8i", 0, 0, 0.1657], ["Au", "16m", 0, 0.2489, 0.0832], ["Sb", "8i", 0, 0, 0.3351]], "relaxed_in": "r²SCAN", "starting_structure": "a calculated one from the Alexandria database"}, "values": {"sites": {"La1": {"Vzz_1e21_V_per_m2": null}, "La2": {"Vzz_1e21_V_per_m2": 2.69, "asymmetry": 0.08, "isotope": "139La", "quadrupole_coupling_size_MHz": 13.4, "highest_NQR_line_MHz": 2.87}, "Au1": {"Vzz_1e21_V_per_m2": 45.4, "asymmetry": 0.43, "Vzz_axis": "along a", "isotope": "197Au", "quadrupole_coupling_size_MHz": 601, "highest_NQR_line_MHz": 310}, "Au2": {"Vzz_1e21_V_per_m2": 44.4, "asymmetry": 0.41, "Vzz_axis": "along a", "isotope": "197Au", "quadrupole_coupling_size_MHz": 587, "highest_NQR_line_MHz": 302}, "Sb": {"Vzz_1e21_V_per_m2": -14.6, "asymmetry": 0.01, "isotope": "121Sb", "quadrupole_coupling_size_MHz": 192, "highest_NQR_line_MHz": 57.6}}}, "ground_state": {"method": "r²SCAN", "program": "dft", "energy_above_hull_meV_per_atom": 36, "magnetic_order": "none"}, "notes_on_the_results": {"notes": ["In 10²¹ V/m², Vzz comes out as −0.53 (asymmetry 0.71) at La1. That isn't given as a value, since it changes much with the k-points.", "By Löwdin's projections in the DFT code, Au1's d orbitals hold 9.64 electrons, and dxy + dx²−y² − (dxz + dyz)/2 − dz² is −0.05, with z along the axis of Vzz; Au2's d orbitals hold 9.64 electrons, and dxy + dx²−y² − (dxz + dyz)/2 − dz² is −0.03, with z along the axis of Vzz. These counts move charge from anions to cations, so they compare only between sites with like neighbours, and to about 0.03 electron. A positive imbalance makes Vzz more positive, but uneven p orbitals, which aren't counted, often outweigh it.", "The gradient at Au1 and Au2 is less sure than the known error says. Those of linear gold(I) were 11 to 38% too small, and those of square-planar gold(III) up to 1.9 mm/s off, most of all where the measured one is near zero.", "At La2 and Sb, a coarser mesh of k-points may change the gradient by up to a quarter, or by 0.04 × 10²¹ V/m² where it is small.", "The remaining notes are on the crystal's structure and ground state.", "Learned potentials relaxed some other structures of this formula and put them higher, and DFT didn't calculate them, so one may still be lower."]}, "run_times": {"this_property": ["r²SCAN single point with electric field gradients (12 atoms, 720 k-points): 3.4 min on 4 vCPUs (Intel Xeon).", "r²SCAN single point with electric field gradients on a coarser k-mesh as a check (12 atoms, 297 k-points): 2.3 min on 4 vCPUs (Intel Xeon).", "r²SCAN single point (12 atoms, 297 k-points): 20 s on 16 vCPUs (AMD EPYC).", "Together these used 28 vCPU-minutes."]}}